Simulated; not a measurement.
{"material": "amorphous La₀.₉Ti₀.₁O₁.₅₅ on GaN", "family": "amorphous insulators on GaN and silicon carbide", "design": {"channel": "GaN", "host": "La", "guest": "Ti", "share": 0.1, "nitrogen": 0}, "what": "one periodic stack of partly crystallised La₀.₉Ti₀.₁O₁.₅₅ and GaN(0001), with two interfaces", "formula": "Ga120La34Ti4H18N120O68", "method": "Quenched from the melt with the learned potential PET-MAD, and partly relaxed in r²SCAN with the channel's inner planes held. The barriers use this stack's line-up, HSE06 edges for the channel, and dielectric-dependent PBE0 edges for the vibrating glass. The channel is two mirrored halves, whose backs are capped with hydrogen and face each other across a gap.", "check_against_measurements": {"summary": "Barriers for holes were compared with 18 photoemission values from three groups, mostly of simple oxides on GaN. A change of insulator within one group's values was 0.63 eV off, against 1.03 eV for predicting no change, but among the metal oxides alone it was hardly better than predicting no change. Barriers for electrons failed the same check (1.6 eV off, no better than no change), and oxynitrides, the interface's own dipole and the other properties are unchecked.", "properties": {"barrier for holes": {"bar": "missed, with an error in a change of 0.63 eV, where 0.5 was allowed and predicting no change gives 1.03", "least_change_taken_as_resolved": "0.65 eV"}}, "failed": {"barrier for electrons": "an error in a change of 1.63 eV, against a bar of 0.50 and 1.60 for predicting no change"}}, "known_limit": "Against 12 measured cases on GaN and SiC, ten of this method's conduction edges were within about 0.8 eV, as often high as low. MgO's was about 3 eV too low, and that of an oxide of Al and Ti 1.5 eV too high. So a change in the barrier for electrons between insulators was no better than predicting none.", "caveats": ["By our own rule, a cell is partly crystallised if its cations' strongest Bragg peak is over half a perfect crystal's. Glassy ones have 0.15 to 0.4 of it, and some lie between.", "The hybrid's gaps of these glasses can miss those of real films by about 2 eV either way. Silica's is 9.9 eV against a measured 8.9 (Afanas'ev and Stesmans, 2000), and MgO's barriers on GaN are 2.3 eV for holes and 0.1 for electrons, against a measured 1.2 and 2.8 (Supardan and colleagues, 2019)."], "against_photoemission": "This very pair wasn't compared. In the check's La₂O₃ on GaN, the barrier for holes is 0.97 eV below one group's measured value. This design may miss by another amount.", "quench_ps": 14.1, "partly_crystallised": true, "strongest_bragg_peak_of_the_cations": 0.55, "barriers_ev": {"electrons": 2.194, "holes": -0.237}, "r2scan_gap_at_one_k_point_ev": 1.734, "largest_force_left_ev_angstrom": 0.114, "structure_from_learned_potential": {"lattice_angstrom": [[9.567, 5.524, 0.0], [-9.567, 5.524, 0.0], [0.0, 0.0, 47.645]], "sites_fractional": [["Ga", 0.0113, 0.5194, 0.5877], ["Ga", 0.1548, 0.8084, 0.5886], ["Ga", 0.9952, 0.9924, 0.5913], ["Ga", 0.1699, 0.3322, 0.5902], ["Ga", 0.3405, 0.663, 0.5897], ["Ga", 0.3252, 0.153, 0.5897], ["Ga", 0.5075, 0.4928, 0.5904], ["Ga", 0.6659, 0.8288, 0.59], ["Ga", 0.4988, 0.9959, 0.5926], ["Ga", 0.6651, 0.327, 0.5795], ["Ga", 0.8314, 0.6652, 0.5785], ["Ga", 0.8367, 0.1695, 0.5888], ["N", 0.1804, 0.6645, 0.5722], ["N", 0.3256, 0.9852, 0.5776], ["N", 0.1619, 0.1602, 0.5764], ["N", 0.3411, 0.4946, 0.5766], ["N", 0.5031, 0.8339, 0.5763], ["N", 0.4951, 0.3223, 0.5749], ["N", 0.6641, 0.6632, 0.5741], ["N", 0.8333, 0.9984, 0.5764], ["N", 0.6652, 0.1606, 0.5748], ["N", 0.833, 0.4968, 0.5745], ["N", 0.0013, 0.8303, 0.5745], ["N", 0.004, 0.3428, 0.5769], ["Ga", 0.1695, 0.6672, 0.5328], ["Ga", 0.3333, 0.9979, 0.5355], ["Ga", 0.1658, 0.166, 0.5351], ["Ga", 0.3336, 0.4995, 0.5352], ["Ga", 0.4997, 0.8334, 0.5353], ["Ga", 0.4964, 0.3322, 0.5334], ["Ga", 0.663, 0.6667, 0.533], ["Ga", 0.8334, 0.9991, 0.5351], ["Ga", 0.666, 0.1621, 0.5334], ["Ga", 0.8351, 0.4991, 0.5318], ["Ga", 0.0038, 0.8371, 0.5331], ["Ga", 0.0014, 0.3346, 0.535], ["N", 0.0, 0.5, 0.5209], ["N", 0.1667, 0.8333, 0.5209], ["N", 0.0, 0.0, 0.5209], ["N", 0.1667, 0.3333, 0.5209], ["N", 0.3333, 0.6667, 0.5209], ["N", 0.3333, 0.1667, 0.5209], ["N", 0.5, 0.5, 0.5209], ["N", 0.6667, 0.8333, 0.5209], ["N", 0.5, 0.0, 0.5209], ["N", 0.6667, 0.3333, 0.5209], ["N", 0.8333, 0.6667, 0.5209], ["N", 0.8333, 0.1667, 0.5209], ["Ga", 0.0, 0.5, 0.4799], ["Ga", 0.1667, 0.8333, 0.4799], ["Ga", 0.0, 0.0, 0.4799], ["Ga", 0.1667, 0.3333, 0.4799], ["Ga", 0.3333, 0.6667, 0.4799], ["Ga", 0.3333, 0.1667, 0.4799], ["Ga", 0.5, 0.5, 0.4799], ["Ga", 0.6667, 0.8333, 0.4799], ["Ga", 0.5, 0.0, 0.4799], ["Ga", 0.6667, 0.3333, 0.4799], ["Ga", 0.8333, 0.6667, 0.4799], ["Ga", 0.8333, 0.1667, 0.4799], ["N", 0.1667, 0.6667, 0.4664], ["N", 0.3333, 1.0, 0.4664], ["N", 0.1667, 0.1667, 0.4664], ["N", 0.3333, 0.5, 0.4664], ["N", 0.5, 0.8333, 0.4664], ["N", 0.5, 0.3333, 0.4664], ["N", 0.6667, 0.6667, 0.4664], ["N", 0.8333, 1.0, 0.4664], ["N", 0.6667, 0.1667, 0.4664], ["N", 0.8333, 0.5, 0.4664], ["N", 0.0, 0.8333, 0.4664], ["N", 1.0, 0.3333, 0.4664], ["Ga", 0.1667, 0.6667, 0.4254], ["Ga", 0.3333, 1.0, 0.4254], ["Ga", 0.1667, 0.1667, 0.4254], ["Ga", 0.3333, 0.5, 0.4254], ["Ga", 0.5, 0.8333, 0.4254], ["Ga", 0.5, 0.3333, 0.4254], ["Ga", 0.6667, 0.6667, 0.4254], ["Ga", 0.8333, 1.0, 0.4254], ["Ga", 0.6667, 0.1667, 0.4254], ["Ga", 0.8333, 0.5, 0.4254], ["Ga", 0.0, 0.8333, 0.4254], ["Ga", 1.0, 0.3333, 0.4254], ["N", 0.0, 0.5, 0.4119], ["N", 0.1667, 0.8333, 0.4119], ["N", 0.0, 0.0, 0.4119], ["N", 0.1667, 0.3333, 0.4119], ["N", 0.3333, 0.6667, 0.4119], ["N", 0.3333, 0.1667, 0.4119], ["N", 0.5, 0.5, 0.4119], ["N", 0.6667, 0.8333, 0.4119], ["N", 0.5, 0.0, 0.4119], ["N", 0.6667, 0.3333, 0.4119], ["N", 0.8333, 0.6667, 0.4119], ["N", 0.8333, 0.1667, 0.4119], ["Ga", 0.0, 0.5, 0.3708], ["Ga", 0.1667, 0.8333, 0.3708], ["Ga", 0.0, 0.0, 0.3708], ["Ga", 0.1667, 0.3333, 0.3708], ["Ga", 0.3333, 0.6667, 0.3708], ["Ga", 0.3333, 0.1667, 0.3708], ["Ga", 0.5, 0.5, 0.3708], ["Ga", 0.6667, 0.8333, 0.3708], ["Ga", 0.5, 0.0, 0.3708], ["Ga", 0.6667, 0.3333, 0.3708], ["Ga", 0.8333, 0.6667, 0.3708], ["Ga", 0.8333, 0.1667, 0.3708], ["N", 0.1667, 0.6667, 0.3574], ["N", 0.3333, 1.0, 0.3574], ["N", 0.1667, 0.1667, 0.3574], ["N", 0.3333, 0.5, 0.3574], ["N", 0.5, 0.8333, 0.3574], ["N", 0.5, 0.3333, 0.3574], ["N", 0.6667, 0.6667, 0.3574], ["N", 0.8333, 1.0, 0.3574], ["N", 0.6667, 0.1667, 0.3574], ["N", 0.8333, 0.5, 0.3574], ["N", 0.0, 0.8333, 0.3574], ["N", 1.0, 0.3333, 0.3574], ["H", 0.3333, 1.0, 0.336], ["H", 0.1667, 0.1667, 0.336], ["H", 0.3333, 0.5, 0.336], ["H", 0.5, 0.8333, 0.336], ["H", 0.6667, 0.6667, 0.336], ["H", 0.6667, 0.1667, 0.336], ["H", 0.8333, 0.5, 0.336], ["H", 0.0, 0.8333, 0.336], ["H", 1.0, 0.3333, 0.336], ["Ga", 0.0087, 0.5066, 0.9987], ["Ga", 0.1774, 0.8388, 0.998], ["Ga", 0.003, 0.9993, 0.996], ["Ga", 0.1642, 0.3332, 0.0082], ["Ga", 0.333, 0.6706, 0.012], ["Ga", 0.3413, 0.1708, 0.0005], ["Ga", 0.495, 0.5005, 0.9984], ["Ga", 0.666, 0.8312, 0.997], ["Ga", 0.5036, 0.0049, 0.0086], ["Ga", 0.6681, 0.3423, 0.998], ["Ga", 0.8371, 0.6716, 0.9984], ["Ga", 0.8396, 0.1675, 0.9977], ["N", 0.167, 0.6715, 0.0153], ["N", 0.3364, 0.0034, 0.0151], ["N", 0.1692, 0.1676, 0.0126], ["N", 0.3315, 0.5014, 0.0155], ["N", 0.5038, 0.8366, 0.0147], ["N", 0.503, 0.3397, 0.0136], ["N", 0.6643, 0.6661, 0.0123], ["N", 0.8346, 0.9983, 0.0117], ["N", 0.6727, 0.1729, 0.012], ["N", 0.8396, 0.5042, 0.0123], ["N", 0.0087, 0.8381, 0.012], ["N", 0.9989, 0.3356, 0.0142], ["Ga", 0.1622, 0.6671, 0.0561], ["Ga", 0.3311, 0.9996, 0.0558], ["Ga", 0.166, 0.1634, 0.0549], ["Ga", 0.335, 0.4984, 0.0571], ["Ga", 0.5043, 0.8354, 0.0569], ["Ga", 0.5012, 0.3345, 0.0543], ["Ga", 0.6671, 0.6666, 0.0535], ["Ga", 0.8343, 0.9996, 0.0531], ["Ga", 0.6707, 0.1711, 0.0547], ["Ga", 0.8339, 0.5013, 0.0535], ["Ga", 0.0005, 0.8339, 0.0533], ["Ga", 0.9976, 0.3338, 0.0554], ["N", 0.0, 0.5, 0.0679], ["N", 0.1667, 0.8333, 0.0679], ["N", 0.0, 0.0, 0.0679], ["N", 0.1667, 0.3333, 0.0679], ["N", 0.3333, 0.6667, 0.0679], ["N", 0.3333, 0.1667, 0.0679], ["N", 0.5, 0.5, 0.0679], ["N", 0.6667, 0.8333, 0.0679], ["N", 0.5, 0.0, 0.0679], ["N", 0.6667, 0.3333, 0.0679], ["N", 0.8333, 0.6667, 0.0679], ["N", 0.8333, 0.1667, 0.0679], ["Ga", 0.0, 0.5, 0.109], ["Ga", 0.1667, 0.8333, 0.109], ["Ga", 0.0, 0.0, 0.109], ["Ga", 0.1667, 0.3333, 0.109], ["Ga", 0.3333, 0.6667, 0.109], ["Ga", 0.3333, 0.1667, 0.109], ["Ga", 0.5, 0.5, 0.109], ["Ga", 0.6667, 0.8333, 0.109], ["Ga", 0.5, 0.0, 0.109], ["Ga", 0.6667, 0.3333, 0.109], ["Ga", 0.8333, 0.6667, 0.109], ["Ga", 0.8333, 0.1667, 0.109], ["N", 0.1667, 0.6667, 0.1225], ["N", 0.3333, 1.0, 0.1225], ["N", 0.1667, 0.1667, 0.1225], ["N", 0.3333, 0.5, 0.1225], ["N", 0.5, 0.8333, 0.1225], ["N", 0.5, 0.3333, 0.1225], ["N", 0.6667, 0.6667, 0.1225], ["N", 0.8333, 1.0, 0.1225], ["N", 0.6667, 0.1667, 0.1225], ["N", 0.8333, 0.5, 0.1225], ["N", 0.0, 0.8333, 0.1225], ["N", 1.0, 0.3333, 0.1225], ["Ga", 0.1667, 0.6667, 0.1635], ["Ga", 0.3333, 1.0, 0.1635], ["Ga", 0.1667, 0.1667, 0.1635], ["Ga", 0.3333, 0.5, 0.1635], ["Ga", 0.5, 0.8333, 0.1635], ["Ga", 0.5, 0.3333, 0.1635], ["Ga", 0.6667, 0.6667, 0.1635], ["Ga", 0.8333, 1.0, 0.1635], ["Ga", 0.6667, 0.1667, 0.1635], ["Ga", 0.8333, 0.5, 0.1635], ["Ga", 0.0, 0.8333, 0.1635], ["Ga", 1.0, 0.3333, 0.1635], ["N", 0.0, 0.5, 0.177], ["N", 0.1667, 0.8333, 0.177], ["N", 0.0, 0.0, 0.177], ["N", 0.1667, 0.3333, 0.177], ["N", 0.3333, 0.6667, 0.177], ["N", 0.3333, 0.1667, 0.177], ["N", 0.5, 0.5, 0.177], ["N", 0.6667, 0.8333, 0.177], ["N", 0.5, 0.0, 0.177], ["N", 0.6667, 0.3333, 0.177], ["N", 0.8333, 0.6667, 0.177], ["N", 0.8333, 0.1667, 0.177], ["Ga", 0.0, 0.5, 0.218], ["Ga", 0.1667, 0.8333, 0.218], ["Ga", 0.0, 0.0, 0.218], ["Ga", 0.1667, 0.3333, 0.218], ["Ga", 0.3333, 0.6667, 0.218], ["Ga", 0.3333, 0.1667, 0.218], ["Ga", 0.5, 0.5, 0.218], ["Ga", 0.6667, 0.8333, 0.218], ["Ga", 0.5, 0.0, 0.218], ["Ga", 0.6667, 0.3333, 0.218], ["Ga", 0.8333, 0.6667, 0.218], ["Ga", 0.8333, 0.1667, 0.218], ["N", 0.1667, 0.6667, 0.2315], ["N", 0.3333, 1.0, 0.2315], ["N", 0.1667, 0.1667, 0.2315], ["N", 0.3333, 0.5, 0.2315], ["N", 0.5, 0.8333, 0.2315], ["N", 0.5, 0.3333, 0.2315], ["N", 0.6667, 0.6667, 0.2315], ["N", 0.8333, 1.0, 0.2315], ["N", 0.6667, 0.1667, 0.2315], ["N", 0.8333, 0.5, 0.2315], ["N", 0.0, 0.8333, 0.2315], ["N", 1.0, 0.3333, 0.2315], ["H", 0.3333, 1.0, 0.2529], ["H", 0.1667, 0.1667, 0.2529], ["H", 0.3333, 0.5, 0.2529], ["H", 0.5, 0.8333, 0.2529], ["H", 0.6667, 0.6667, 0.2529], ["H", 0.6667, 0.1667, 0.2529], ["H", 0.8333, 0.5, 0.2529], ["H", 0.0, 0.8333, 0.2529], ["H", 1.0, 0.3333, 0.2529], ["O", 0.8359, 0.1859, 0.6266], ["O", 0.3601, 0.8065, 0.9139], ["O", 0.0946, 0.1803, 0.8947], ["La", 0.0061, 0.3788, 0.652], ["O", 0.7098, 0.6535, 0.7805], ["O", 0.1003, 0.3195, 0.8306], ["La", 0.245, 0.2709, 0.7959], ["O", 0.8424, 0.7165, 0.8308], ["O", 0.7041, 0.9003, 0.8004], ["La", 0.4272, 0.4648, 0.8692], ["La", 0.5008, 0.7004, 0.7862], ["La", 0.4821, 0.9559, 0.7191], ["O", 0.148, 0.0881, 0.7031], ["O", 0.5139, 0.0616, 0.8693], ["La", 0.9156, 0.8828, 0.7912], ["O", 0.0543, 0.78, 0.6749], ["O", 0.5241, 0.0238, 0.6305], ["O", 0.016, 0.0088, 0.9577], ["O", 0.4892, 0.0972, 0.7989], ["La", 0.1549, 0.1416, 0.6556], ["O", 0.3979, 0.3348, 0.677], ["O", 0.7488, 0.479, 0.7354], ["O", 0.0594, 0.521, 0.9618], ["O", 0.3177, 0.7448, 0.8166], ["O", 0.9039, 0.865, 0.8985], ["La", 0.2451, 0.244, 0.934], ["La", 0.9763, 0.1413, 0.7303], ["O", 0.5766, 0.6597, 0.8959], ["La", 0.3324, 0.8087, 0.867], ["O", 0.566, 0.4897, 0.6265], ["O", 0.4716, 0.8769, 0.7645], ["O", 0.2543, 0.5595, 0.8582], ["O", 0.7452, 0.4398, 0.8105], ["O", 0.1593, 0.3222, 0.6287], ["Ti", 0.1968, 0.5531, 0.8204], ["O", 0.1209, 0.7895, 0.8678], ["La", 0.0957, 0.8627, 0.7208], ["Ti", 0.6957, 0.1339, 0.8822], ["La", 0.0693, 0.3529, 0.8798], ["La", 0.5367, 0.242, 0.8353], ["O", 0.87, 0.1864, 0.9602], ["O", 0.4364, 0.4918, 0.9621], ["O", 0.8975, 0.8981, 0.7391], ["O", 0.2121, 0.2955, 0.7445], ["O", 0.4466, 0.3536, 0.9089], ["O", 0.7275, 0.1126, 0.7341], ["O", 0.8379, 0.6895, 0.9606], ["La", 0.2328, 0.5361, 0.7299], ["O", 0.2126, 0.5267, 0.6805], ["O", 0.9827, 0.9507, 0.6289], ["La", 0.4169, 0.0364, 0.9322], ["O", 0.6574, 0.7992, 0.628], ["O", 0.7581, 0.014, 0.8832], ["O", 0.2319, 0.0243, 0.9107], ["La", 0.8146, 0.9842, 0.9318], ["Ti", 0.656, 0.5487, 0.8139], ["La", 0.7008, 0.663, 0.7287], ["La", 0.3706, 0.2436, 0.7218], ["O", 0.8402, 0.3229, 0.8824], ["O", 0.2553, 0.5076, 0.788], ["O", 0.6727, 0.3623, 0.96], ["La", 0.6363, 0.5478, 0.9309], ["O", 0.9306, 0.2014, 0.6836], ["Ti", 0.9319, 0.1598, 0.8219], ["O", 0.2161, 0.4507, 0.917], ["La", 0.0278, 0.7996, 0.9287], ["O", 0.5437, 0.1823, 0.6957], ["O", 0.989, 0.4164, 0.7399], ["O", 0.6385, 0.4733, 0.8557], ["O", 0.0465, 0.6565, 0.6178], ["O", 0.3221, 0.226, 0.8463], ["La", 0.2814, 0.9104, 0.7856], ["O", 0.3308, 0.1501, 0.628], ["O", 0.3566, 0.1587, 0.9633], ["O", 0.4768, 0.6124, 0.7372], ["La", 0.6755, 0.074, 0.783], ["O", 0.5527, 0.6347, 0.8312], ["La", 0.4685, 0.5879, 0.6586], ["La", 0.9085, 0.5231, 0.7745], ["O", 0.6284, 0.8276, 0.9598], ["O", 0.0305, 0.5402, 0.8196], ["La", 0.1313, 0.0246, 0.867], ["O", 0.8072, 0.4279, 0.6621], ["La", 0.8616, 0.6869, 0.6494], ["La", 0.5463, 0.2754, 0.6515], ["O", 0.2319, 0.8401, 0.9618], ["O", 0.0408, 0.756, 0.7674], ["La", 0.3146, 0.6368, 0.9437], ["O", 0.4855, 0.3994, 0.8012], ["O", 0.4964, 0.8293, 0.6789], ["O", 0.952, 0.1428, 0.7843], ["O", 0.6651, 0.1319, 0.9193], ["La", 0.7888, 0.3295, 0.7094], ["La", 0.6957, 0.9881, 0.6537], ["La", 0.8921, 0.5711, 0.859], ["O", 0.2496, 0.7592, 0.7138], ["La", 0.2594, 0.7506, 0.6634], ["O", 0.3196, 0.023, 0.7395], ["La", 0.7358, 0.8119, 0.8611], ["La", 0.8505, 0.3724, 0.935], ["O", 0.8672, 0.5692, 0.9093], ["O", 0.7813, 0.1728, 0.8307], ["O", 0.9451, 0.0181, 0.8378], ["O", 0.6962, 0.6681, 0.68], ["O", 0.3301, 0.6516, 0.6278], ["O", 0.1634, 0.0318, 0.7971]]}, "structure_after_r2scan": {"lattice_angstrom": [[9.567, 5.524, 0.0], [-9.567, 5.524, 0.0], [0.0, 0.0, 47.645]], "sites_fractional": [["Ga", 0.0021, 0.516, 0.5868], ["Ga", 0.15, 0.8145, 0.5873], ["Ga", 0.9906, 0.9911, 0.5904], ["Ga", 0.1665, 0.3352, 0.5917], ["Ga", 0.3345, 0.6652, 0.5909], ["Ga", 0.3191, 0.1531, 0.5899], ["Ga", 0.5069, 0.496, 0.591], ["Ga", 0.6654, 0.8284, 0.5912], ["Ga", 0.4965, 0.9987, 0.5919], ["Ga", 0.6606, 0.3241, 0.5803], ["Ga", 0.8463, 0.6657, 0.5841], ["Ga", 0.8332, 0.1653, 0.5891], ["N", 0.1737, 0.6654, 0.5731], ["N", 0.3241, 0.9881, 0.577], ["N", 0.1581, 0.1637, 0.5765], ["N", 0.3392, 0.4982, 0.5772], ["N", 0.5003, 0.8333, 0.5769], ["N", 0.4916, 0.3223, 0.5756], ["N", 0.6732, 0.6638, 0.5763], ["N", 0.8291, 0.9967, 0.5757], ["N", 0.6642, 0.1601, 0.5745], ["N", 0.8261, 0.4909, 0.5728], ["N", 0.0011, 0.8363, 0.5726], ["N", 0.0002, 0.3413, 0.5771], ["Ga", 0.1692, 0.6673, 0.5333], ["Ga", 0.3326, 0.9982, 0.5355], ["Ga", 0.1647, 0.1663, 0.5355], ["Ga", 0.3335, 0.4999, 0.5359], ["Ga", 0.4998, 0.8334, 0.5359], ["Ga", 0.4963, 0.3323, 0.534], ["Ga", 0.6666, 0.6671, 0.5349], ["Ga", 0.8327, 0.9986, 0.5351], ["Ga", 0.6663, 0.1629, 0.5336], ["Ga", 0.8338, 0.4998, 0.532], ["Ga", 0.0014, 0.8358, 0.5328], ["Ga", 0.0008, 0.3344, 0.5354], ["N", 0.0, 0.5, 0.5209], ["N", 0.1667, 0.8333, 0.5209], ["N", 0.0, 0.0, 0.5209], ["N", 0.1667, 0.3333, 0.5209], ["N", 0.3333, 0.6667, 0.5209], ["N", 0.3333, 0.1667, 0.5209], ["N", 0.5, 0.5, 0.5209], ["N", 0.6667, 0.8333, 0.5209], ["N", 0.5, 0.0, 0.5209], ["N", 0.6667, 0.3333, 0.5209], ["N", 0.8333, 0.6667, 0.5209], ["N", 0.8333, 0.1667, 0.5209], ["Ga", 0.0, 0.5, 0.4799], ["Ga", 0.1667, 0.8333, 0.4799], ["Ga", 0.0, 0.0, 0.4799], ["Ga", 0.1667, 0.3333, 0.4799], ["Ga", 0.3333, 0.6667, 0.4799], ["Ga", 0.3333, 0.1667, 0.4799], ["Ga", 0.5, 0.5, 0.4799], ["Ga", 0.6667, 0.8333, 0.4799], ["Ga", 0.5, 0.0, 0.4799], ["Ga", 0.6667, 0.3333, 0.4799], ["Ga", 0.8333, 0.6667, 0.4799], ["Ga", 0.8333, 0.1667, 0.4799], ["N", 0.1667, 0.6667, 0.4664], ["N", 0.3333, 1.0, 0.4664], ["N", 0.1667, 0.1667, 0.4664], ["N", 0.3333, 0.5, 0.4664], ["N", 0.5, 0.8333, 0.4664], ["N", 0.5, 0.3333, 0.4664], ["N", 0.6667, 0.6667, 0.4664], ["N", 0.8333, 1.0, 0.4664], ["N", 0.6667, 0.1667, 0.4664], ["N", 0.8333, 0.5, 0.4664], ["N", 0.0, 0.8333, 0.4664], ["N", 1.0, 0.3333, 0.4664], ["Ga", 0.1667, 0.6667, 0.4254], ["Ga", 0.3333, 1.0, 0.4254], ["Ga", 0.1667, 0.1667, 0.4254], ["Ga", 0.3333, 0.5, 0.4254], ["Ga", 0.5, 0.8333, 0.4254], ["Ga", 0.5, 0.3333, 0.4254], ["Ga", 0.6667, 0.6667, 0.4254], ["Ga", 0.8333, 1.0, 0.4254], ["Ga", 0.6667, 0.1667, 0.4254], ["Ga", 0.8333, 0.5, 0.4254], ["Ga", 0.0, 0.8333, 0.4254], ["Ga", 1.0, 0.3333, 0.4254], ["N", 0.0, 0.5, 0.4119], ["N", 0.1667, 0.8333, 0.4119], ["N", 0.0, 0.0, 0.4119], ["N", 0.1667, 0.3333, 0.4119], ["N", 0.3333, 0.6667, 0.4119], ["N", 0.3333, 0.1667, 0.4119], ["N", 0.5, 0.5, 0.4119], ["N", 0.6667, 0.8333, 0.4119], ["N", 0.5, 0.0, 0.4119], ["N", 0.6667, 0.3333, 0.4119], ["N", 0.8333, 0.6667, 0.4119], ["N", 0.8333, 0.1667, 0.4119], ["Ga", 0.0, 0.5, 0.3708], ["Ga", 0.1667, 0.8333, 0.3708], ["Ga", 0.0, 0.0, 0.3708], ["Ga", 0.1667, 0.3333, 0.3708], ["Ga", 0.3333, 0.6667, 0.3708], ["Ga", 0.3333, 0.1667, 0.3708], ["Ga", 0.5, 0.5, 0.3708], ["Ga", 0.6667, 0.8333, 0.3708], ["Ga", 0.5, 0.0, 0.3708], ["Ga", 0.6667, 0.3333, 0.3708], ["Ga", 0.8333, 0.6667, 0.3708], ["Ga", 0.8333, 0.1667, 0.3708], ["N", 0.1667, 0.6667, 0.3574], ["N", 0.3333, 1.0, 0.3574], ["N", 0.1667, 0.1667, 0.3574], ["N", 0.3333, 0.5, 0.3574], ["N", 0.5, 0.8333, 0.3574], ["N", 0.5, 0.3333, 0.3574], ["N", 0.6667, 0.6667, 0.3574], ["N", 0.8333, 1.0, 0.3574], ["N", 0.6667, 0.1667, 0.3574], ["N", 0.8333, 0.5, 0.3574], ["N", 0.0, 0.8333, 0.3574], ["N", 1.0, 0.3333, 0.3574], ["H", 0.3333, 1.0, 0.336], ["H", 0.1667, 0.1667, 0.336], ["H", 0.3333, 0.5, 0.336], ["H", 0.5, 0.8333, 0.336], ["H", 0.6667, 0.6667, 0.336], ["H", 0.6667, 0.1667, 0.336], ["H", 0.8333, 0.5, 0.336], ["H", 0.0, 0.8333, 0.336], ["H", 1.0, 0.3333, 0.336], ["Ga", 0.0039, 0.5071, 0.9985], ["Ga", 0.1745, 0.8401, 0.998], ["Ga", 0.0003, 0.998, 0.9963], ["Ga", 0.1629, 0.3344, 0.0072], ["Ga", 0.3291, 0.6697, 0.0087], ["Ga", 0.34, 0.171, 0.9998], ["Ga", 0.4976, 0.5013, 0.9978], ["Ga", 0.6633, 0.8317, 0.9969], ["Ga", 0.5005, 0.0037, 0.0068], ["Ga", 0.6665, 0.3423, 0.9979], ["Ga", 0.8334, 0.6707, 0.9977], ["Ga", 0.8386, 0.1669, 0.9979], ["N", 0.1653, 0.6717, 0.0149], ["N", 0.3354, 0.0044, 0.0151], ["N", 0.1677, 0.1684, 0.0126], ["N", 0.3317, 0.5027, 0.0146], ["N", 0.4998, 0.8353, 0.0145], ["N", 0.5017, 0.3396, 0.0137], ["N", 0.6632, 0.6676, 0.0125], ["N", 0.8325, 0.9975, 0.0121], ["N", 0.6704, 0.1717, 0.012], ["N", 0.8359, 0.5045, 0.0128], ["N", 0.005, 0.8365, 0.0123], ["N", 0.9981, 0.3366, 0.0143], ["Ga", 0.1633, 0.6672, 0.0554], ["Ga", 0.3315, 0.9999, 0.0554], ["Ga", 0.166, 0.1639, 0.0543], ["Ga", 0.3351, 0.4996, 0.056], ["Ga", 0.5028, 0.8345, 0.056], ["Ga", 0.501, 0.3346, 0.0539], ["Ga", 0.667, 0.6669, 0.0532], ["Ga", 0.8337, 0.9992, 0.053], ["Ga", 0.6697, 0.1703, 0.0541], ["Ga", 0.8335, 0.5015, 0.0533], ["Ga", 0.9999, 0.8333, 0.053], ["Ga", 0.9977, 0.3339, 0.055], ["N", 0.0, 0.5, 0.0679], ["N", 0.1667, 0.8333, 0.0679], ["N", 0.0, 0.0, 0.0679], ["N", 0.1667, 0.3333, 0.0679], ["N", 0.3333, 0.6667, 0.0679], ["N", 0.3333, 0.1667, 0.0679], ["N", 0.5, 0.5, 0.0679], ["N", 0.6667, 0.8333, 0.0679], ["N", 0.5, 0.0, 0.0679], ["N", 0.6667, 0.3333, 0.0679], ["N", 0.8333, 0.6667, 0.0679], ["N", 0.8333, 0.1667, 0.0679], ["Ga", 0.0, 0.5, 0.109], ["Ga", 0.1667, 0.8333, 0.109], ["Ga", 0.0, 0.0, 0.109], ["Ga", 0.1667, 0.3333, 0.109], ["Ga", 0.3333, 0.6667, 0.109], ["Ga", 0.3333, 0.1667, 0.109], ["Ga", 0.5, 0.5, 0.109], ["Ga", 0.6667, 0.8333, 0.109], ["Ga", 0.5, 0.0, 0.109], ["Ga", 0.6667, 0.3333, 0.109], ["Ga", 0.8333, 0.6667, 0.109], ["Ga", 0.8333, 0.1667, 0.109], ["N", 0.1667, 0.6667, 0.1225], ["N", 0.3333, 1.0, 0.1225], ["N", 0.1667, 0.1667, 0.1225], ["N", 0.3333, 0.5, 0.1225], ["N", 0.5, 0.8333, 0.1225], ["N", 0.5, 0.3333, 0.1225], ["N", 0.6667, 0.6667, 0.1225], ["N", 0.8333, 1.0, 0.1225], ["N", 0.6667, 0.1667, 0.1225], ["N", 0.8333, 0.5, 0.1225], ["N", 0.0, 0.8333, 0.1225], ["N", 1.0, 0.3333, 0.1225], ["Ga", 0.1667, 0.6667, 0.1635], ["Ga", 0.3333, 1.0, 0.1635], ["Ga", 0.1667, 0.1667, 0.1635], ["Ga", 0.3333, 0.5, 0.1635], ["Ga", 0.5, 0.8333, 0.1635], ["Ga", 0.5, 0.3333, 0.1635], ["Ga", 0.6667, 0.6667, 0.1635], ["Ga", 0.8333, 1.0, 0.1635], ["Ga", 0.6667, 0.1667, 0.1635], ["Ga", 0.8333, 0.5, 0.1635], ["Ga", 0.0, 0.8333, 0.1635], ["Ga", 1.0, 0.3333, 0.1635], ["N", 0.0, 0.5, 0.177], ["N", 0.1667, 0.8333, 0.177], ["N", 0.0, 0.0, 0.177], ["N", 0.1667, 0.3333, 0.177], ["N", 0.3333, 0.6667, 0.177], ["N", 0.3333, 0.1667, 0.177], ["N", 0.5, 0.5, 0.177], ["N", 0.6667, 0.8333, 0.177], ["N", 0.5, 0.0, 0.177], ["N", 0.6667, 0.3333, 0.177], ["N", 0.8333, 0.6667, 0.177], ["N", 0.8333, 0.1667, 0.177], ["Ga", 0.0, 0.5, 0.218], ["Ga", 0.1667, 0.8333, 0.218], ["Ga", 0.0, 0.0, 0.218], ["Ga", 0.1667, 0.3333, 0.218], ["Ga", 0.3333, 0.6667, 0.218], ["Ga", 0.3333, 0.1667, 0.218], ["Ga", 0.5, 0.5, 0.218], ["Ga", 0.6667, 0.8333, 0.218], ["Ga", 0.5, 0.0, 0.218], ["Ga", 0.6667, 0.3333, 0.218], ["Ga", 0.8333, 0.6667, 0.218], ["Ga", 0.8333, 0.1667, 0.218], ["N", 0.1667, 0.6667, 0.2315], ["N", 0.3333, 1.0, 0.2315], ["N", 0.1667, 0.1667, 0.2315], ["N", 0.3333, 0.5, 0.2315], ["N", 0.5, 0.8333, 0.2315], ["N", 0.5, 0.3333, 0.2315], ["N", 0.6667, 0.6667, 0.2315], ["N", 0.8333, 1.0, 0.2315], ["N", 0.6667, 0.1667, 0.2315], ["N", 0.8333, 0.5, 0.2315], ["N", 0.0, 0.8333, 0.2315], ["N", 1.0, 0.3333, 0.2315], ["H", 0.3333, 1.0, 0.2529], ["H", 0.1667, 0.1667, 0.2529], ["H", 0.3333, 0.5, 0.2529], ["H", 0.5, 0.8333, 0.2529], ["H", 0.6667, 0.6667, 0.2529], ["H", 0.6667, 0.1667, 0.2529], ["H", 0.8333, 0.5, 0.2529], ["H", 0.0, 0.8333, 0.2529], ["H", 1.0, 0.3333, 0.2529], ["O", 0.831, 0.166, 0.6268], ["O", 0.3411, 0.8097, 0.9113], ["O", 0.0316, 0.1499, 0.9024], ["La", 0.9672, 0.3613, 0.6542], ["O", 0.6622, 0.6422, 0.7828], ["O", 0.0504, 0.3139, 0.8307], ["La", 0.1998, 0.2645, 0.7988], ["O", 0.8122, 0.7138, 0.8305], ["O", 0.6641, 0.9062, 0.8032], ["La", 0.3949, 0.4637, 0.871], ["La", 0.4608, 0.7018, 0.7895], ["La", 0.44, 0.9497, 0.7219], ["O", 0.1058, 0.0798, 0.7022], ["O", 0.4899, 0.0709, 0.8746], ["La", 0.8737, 0.8789, 0.7923], ["O", 0.0053, 0.7616, 0.6768], ["O", 0.5222, 0.0478, 0.6288], ["O", 0.0134, 0.0046, 0.9585], ["O", 0.4312, 0.0738, 0.8095], ["La", 0.1257, 0.1315, 0.6548], ["O", 0.3563, 0.3263, 0.6765], ["O", 0.6952, 0.4696, 0.7365], ["O", 0.04, 0.5204, 0.9616], ["O", 0.2765, 0.7346, 0.8162], ["O", 0.8754, 0.8399, 0.8989], ["La", 0.2322, 0.2327, 0.9333], ["La", 0.9262, 0.1322, 0.7328], ["O", 0.5378, 0.6575, 0.9025], ["La", 0.3118, 0.8152, 0.8646], ["O", 0.5442, 0.4865, 0.628], ["O", 0.4304, 0.882, 0.7678], ["O", 0.2139, 0.5572, 0.8582], ["O", 0.6931, 0.425, 0.8135], ["O", 0.1517, 0.3308, 0.6299], ["Ti", 0.1517, 0.5434, 0.8208], ["O", 0.0973, 0.7893, 0.8661], ["La", 0.0516, 0.8564, 0.7222], ["Ti", 0.6773, 0.1314, 0.8824], ["La", 0.0524, 0.3386, 0.8807], ["La", 0.4894, 0.2413, 0.8416], ["O", 0.8722, 0.1842, 0.9609], ["O", 0.4488, 0.4945, 0.9613], ["O", 0.8503, 0.8923, 0.7394], ["O", 0.1678, 0.2887, 0.7454], ["O", 0.4386, 0.3336, 0.9075], ["O", 0.6833, 0.1132, 0.7378], ["O", 0.8262, 0.6873, 0.9603], ["La", 0.1884, 0.524, 0.7341], ["O", 0.1743, 0.5126, 0.6822], ["O", 0.9694, 0.9396, 0.6272], ["La", 0.4093, 0.0413, 0.9286], ["O", 0.6469, 0.8032, 0.629], ["O", 0.7173, 0.9944, 0.8844], ["O", 0.2062, 0.0172, 0.9105], ["La", 0.8199, 0.9851, 0.9307], ["Ti", 0.6198, 0.5467, 0.8173], ["La", 0.6515, 0.6562, 0.7309], ["La", 0.3236, 0.2339, 0.722], ["O", 0.8319, 0.3184, 0.8833], ["O", 0.2183, 0.499, 0.7891], ["O", 0.6723, 0.3634, 0.9602], ["La", 0.6369, 0.5249, 0.9274], ["O", 0.8698, 0.1893, 0.686], ["Ti", 0.8824, 0.1488, 0.8237], ["O", 0.2368, 0.4427, 0.9124], ["La", 0.0258, 0.7858, 0.93], ["O", 0.5017, 0.1734, 0.6966], ["O", 0.9432, 0.417, 0.742], ["O", 0.6225, 0.4956, 0.8609], ["O", 0.997, 0.6571, 0.613], ["O", 0.2651, 0.2259, 0.8522], ["La", 0.2323, 0.901, 0.7882], ["O", 0.3052, 0.1404, 0.6277], ["O", 0.3565, 0.1619, 0.963], ["O", 0.4338, 0.6187, 0.7397], ["La", 0.6236, 0.0755, 0.7874], ["O", 0.5198, 0.6406, 0.8345], ["La", 0.4149, 0.5595, 0.6595], ["La", 0.8551, 0.5201, 0.7759], ["O", 0.6179, 0.8344, 0.9605], ["O", 0.9891, 0.5391, 0.8178], ["La", 0.0857, 0.0058, 0.8688], ["O", 0.7732, 0.4139, 0.6616], ["La", 0.8109, 0.6769, 0.6517], ["La", 0.5164, 0.2677, 0.6526], ["O", 0.2254, 0.8498, 0.9619], ["O", 0.9925, 0.7534, 0.7681], ["La", 0.3855, 0.6566, 0.9349], ["O", 0.4382, 0.396, 0.8101], ["O", 0.4521, 0.8331, 0.6797], ["O", 0.9076, 0.1364, 0.786], ["O", 0.656, 0.1335, 0.9204], ["La", 0.7451, 0.322, 0.7119], ["La", 0.6577, 0.981, 0.6556], ["La", 0.8715, 0.5708, 0.8594], ["O", 0.2059, 0.7507, 0.7159], ["La", 0.213, 0.7317, 0.6676], ["O", 0.2763, 0.0188, 0.7414], ["La", 0.7045, 0.7995, 0.8633], ["La", 0.8486, 0.3629, 0.9353], ["O", 0.8621, 0.5609, 0.9097], ["O", 0.7337, 0.1631, 0.8351], ["O", 0.9058, 0.0152, 0.8401], ["O", 0.6425, 0.6527, 0.6816], ["O", 0.3008, 0.6535, 0.6282], ["O", 0.1193, 0.0261, 0.8]]}, "definitions": "The barrier for holes is the channel's valence edge less the insulator's, and that for electrons is the insulator's conduction edge less the channel's. By our own rule, the glass's valence edge passes over one filled level for every 20 anions, which in oxides usually puts it 0.2 to 0.7 eV under the highest, and with nitrogen can put it further. Its conduction edge passes over up to as many empty levels that are spread over fewer than ten atoms.", "run_times": ["r²SCAN and HSE06 on the channel's crystal (4 atoms): 11 s on 16 vCPUs (Intel Xeon).", "melt, quench and vibrations of the glass with PET-MAD, 6 runs (92 atoms): 1,781 to 1,910 s each on 4 vCPUs (AMD EPYC).", "r²SCAN relaxation of the glass in the DFT code, 6 runs (92 atoms): 167 to 620 s each on 16 vCPUs (AMD EPYC).", "levels of the glass in the DFT code, once with HSE06 and twice with dielectric-dependent PBE0, 6 runs (92 atoms): 241 to 458 s each on 16 vCPUs (AMD EPYC, Intel Xeon).", "melt and quench of the insulator on the channel with PET-MAD, 10 runs (274 atoms): 964 to 1,993 s each on 16 vCPUs (AMD EPYC).", "r²SCAN relaxation of the stack in the DFT code, 10 runs (364 atoms): 532 to 1,155 s each on 16 vCPUs (AMD EPYC, Intel Xeon)."]}